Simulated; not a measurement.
{"formula": "KLiMn(CO3)(PO4)", "space_group": "P2_1", "property": "magnetic ground state among collinear orders", "method": {"name": "r²SCAN+U (U = 1.7 eV on Mn)", "program": "dft", "known_error": "On oxides and halides with a U in our tests, it told rightly whether a magnet has a net moment or is an antiferromagnet in 158 of 184, missed measured ordered moments by 0.3 μB on average, and gave an order to 10 of 11 that really have none. Its competing phases and elements may have used any of our builds. Put on one zero, their energies agreed within 0.13 meV per atom in nine of ten, but about one magnetic run in fifty ended in another state."}, "notes": ["The moments are spins alone, and a site's is that within a sphere whose radius is about 0.4 of its atom's shortest bond.", "A label such as O3 counts that element's sites, in the structure's order.", "In our tests on oxides, the gap in r²SCAN with a U missed measured ones by 0.5 eV on average, and was about as often too wide as too narrow."], "caution": "Some of these results are doubtful; see the notes after them.", "values": {"magnetic_order": "antiferromagnetic", "kind_of_order_is_decided_in_this_method": true, "net_moment_μB_per_formula_unit": 0.0, "site_moments_μB": {"Mn": [3.31, -3.31], "O3": [0.05, -0.05]}, "list_of_orders": [{"order": "the ground state's order (spins opposed in none of the Mn–Mn pairs at 4.68 Å, all at 4.99 Å and none at 8.58 Å)", "energy_meV_per_magnetic_atom": -3.1}, {"order": "spins opposed in none of the Mn–Mn pairs at 4.68 Å, all at 4.99 Å and all at 8.58 Å", "energy_meV_per_magnetic_atom": -3.1}, {"order": "spins opposed in half of the Mn–Mn pairs at 4.68 Å, half at 4.99 Å and half at 8.58 Å", "energy_meV_per_magnetic_atom": -2.7}, {"order": "spins opposed in all of the Mn–Mn pairs at 4.68 Å, none at 4.99 Å and all at 8.58 Å", "energy_meV_per_magnetic_atom": -2.0}, {"order": "parallel spins", "energy_meV_per_magnetic_atom": 0}]}, "structure": {"cell": {"a": 5.064, "b": 6.146, "c": 10.355, "beta": 91.43}, "sites": [["K", "2a", 0.1984, 0, 0.2289], ["Li", "2a", 0.179, 0.5337, 0.0709], ["Mn", "2a", 0.2276, 0.0909, 0.632], ["C", "2a", 0.2641, 0.1768, 0.9031], ["P", "2a", 0.3183, 0.5956, 0.5589], ["O", "2a", 0.1065, 0.1012, 0.8097], ["O", "2a", 0.1427, 0.2399, 0.0039], ["O", "2a", 0.1645, 0.6006, 0.4323], ["O", "2a", 0.2601, 0.399, 0.6475], ["O", "2a", 0.26, 0.7865, 0.6513], ["O", "2a", 0.381, 0.0931, 0.4671], ["O", "2a", 0.4903, 0.6837, 0.1102]], "relaxed_in": "r²SCAN+U (U = 1.7 eV on Mn)", "starting_structure": "a calculated one from the Alexandria database"}, "ground_state": {"method": "r²SCAN+U", "program": "dft", "energy_above_hull_meV_per_atom": 14}, "notes_on_the_results": {"notes": ["By their coarse meshes of k-points, the list's energies can be several meV off.", "Spins are parallel out to 4.68 Å, and opposed in all of the Mn–Mn pairs at 4.99 Å and in all at 5.06 Å. The spins form alternating (1 0 −2) layers, 3.7 Å apart.", "This is the lowest state found from ten collinear starts. The list's distances and energies, per Mn, are from rougher runs with fewer k-points, on the structure relaxed from parallel spins. With the full k-points, and relaxed only where that promised a gain, this state lies 3.1 meV per Mn below parallel spins. Relaxing this order promised next to no gain, so its structure is the one to which the parallel start relaxed. The list leaves out further states, from −2.0 up.", "The electrons with a U may settle in several states, and this is the lowest that a search found in this cell."]}}